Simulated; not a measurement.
{"formula": "BiSbTe", "space_group": "Pnma", "property": "Seebeck coefficient against doping and temperature", "of": {"carriers": "electrons"}, "method": {"name": "Boltzmann equation at a constant relaxation time, on r²SCAN's bands with spin–orbit coupling and without rVV10", "program": "The DFT code and BoltzTraP2 26.3.1", "known_error": "In our tests on six undoped semimetals at 300 K, it had the wrong sign in four, and missed the measured coefficients by 9 to 177 μV/K. In later tests with the DFT code on ScAs and WSi₂, whose bands overlap by over 1 eV, it had the right signs, and missed their small coefficients by up to 7 μV/K. Our only test on a doped crystal whose bands overlap by over 0.1 eV in r²SCAN was Cu₃SbSe₄, which is really a semiconductor, and there it missed measured coefficients by up to 340 μV/K."}, "notes": ["BoltzTraP2 interpolated the bands from 648 k-points that symmetry leaves distinct, and misses further points near the edges by about 3 meV.", "Each mass is that of one parabolic band with as many electrons and the same conductivity or Seebeck coefficient. Those are of the electrons alone, and count the undoped crystal's own among them.", "The values without an axis are for grains of all orientations side by side.", "While one sign of carrier conducts, the coefficient depends on how the relaxation time changes with energy, and not on its length. The second set of values has scattering in proportion to the density of states, which in doped crystals missed measurements by more, nearly always falling short, and sometimes had the wrong sign. Among undoped semimetals it had the measured sign in CoSi, NbP, NbAs, TaAs and ScAs, but on r²SCAN's bands not in Fe₂VAl.", "Doping only moves the Fermi level in the static crystal's bands, which is crude at 10²¹ per cm³. Phonon drag and polarons are left out, and whether the crystal can be so doped or so heated isn't calculated."], "caution": "Some of these results are doubtful; see the notes after them.", "values": {"net_doping_per_cm3": [1e+18, 1e+19, 1e+20, 1e+21], "seebeck_coefficient_microvolt_per_K": {"300 K": [-6, -11, -45, -37], "600 K": [-22, -25, -58, -70], "900 K": [-41, -43, -65, -92]}, "seebeck_coefficient_with_scattering_by_density_of_states_microvolt_per_K": {"300 K": [-6, -7, -20, -13], "600 K": [-17, -18, -26, -25], "900 K": [-24, -25, -30, -35]}, "seebeck_coefficient_by_axis_microvolt_per_K": {"a": {"300 K": [-68, -69, -67, -35], "600 K": [-104, -104, -107, -68], "900 K": [-131, -131, -132, -92]}, "b": {"300 K": [28, 24, -25, -38], "600 K": [20, 16, -24, -72], "900 K": [2, 0, -26, -91]}, "c": {"300 K": [46, 40, -17, -39], "600 K": [46, 42, -9, -75], "900 K": [29, 26, -6, -92]}}, "conductivity_over_relaxation_time_1e18_per_ohm_m_s": {"300 K": [13, 13, 15, 71], "600 K": [18, 18, 20, 69], "900 K": [25, 25, 27, 67]}, "conductivity_over_relaxation_time_by_axis_1e18_per_ohm_m_s": {"a": {"300 K": [15, 15, 22, 97], "600 K": [20, 20, 25, 95], "900 K": [26, 27, 31, 92]}, "b": {"300 K": [21, 21, 21, 96], "600 K": [30, 30, 30, 94], "900 K": [42, 41, 42, 92]}, "c": {"300 K": [3.3, 3.2, 3.1, 19], "600 K": [5.4, 5.3, 5.1, 18], "900 K": [8.0, 7.9, 7.8, 17]}}, "undoped_seebeck_coefficient_microvolt_per_K": {"300 K": -6, "600 K": -21, "900 K": -41}, "undoped_seebeck_coefficient_with_scattering_by_density_of_states_microvolt_per_K": {"300 K": -5, "600 K": -17, "900 K": -24}, "undoped_seebeck_coefficient_by_axis_microvolt_per_K": {"a": {"300 K": -68, "600 K": -104, "900 K": -131}, "b": {"300 K": 29, "600 K": 20, "900 K": 3}, "c": {"300 K": 46, "600 K": 46, "900 K": 29}}, "undoped_conductivity_over_relaxation_time_1e18_per_ohm_m_s": {"300 K": 13, "600 K": 18, "900 K": 25}, "undoped_conductivity_over_relaxation_time_by_axis_1e18_per_ohm_m_s": {"a": {"300 K": 14, "600 K": 20, "900 K": 26}, "b": {"300 K": 21, "600 K": 30, "900 K": 42}, "c": {"300 K": 3.3, "600 K": 5.4, "900 K": 8.0}}, "undoped_carriers_of_each_sign_per_cm3": {"300 K": 5.9e+19, "600 K": 1.1e+20, "900 K": 1.8e+20}, "fermi_level_above_the_conduction_band_bottom_eV": {"300 K": [0.06, 0.07, 0.11, 0.33], "600 K": [0.07, 0.07, 0.1, 0.32], "900 K": [0.07, 0.07, 0.1, 0.3]}, "conductivity_mass_in_electron_masses": {"300 K": [0.27, 0.27, 0.29, 0.4], "600 K": [0.31, 0.31, 0.32, 0.41], "900 K": [0.35, 0.35, 0.36, 0.43]}, "seebeck_mass_in_electron_masses": {"300 K": [0.8, 0.8, 0.85, 1.2], "600 K": [0.93, 0.93, 0.96, 1.2], "900 K": [1.0, 1.0, 1.1, 1.2]}, "highest_power_factor_over_relaxation_time_1e10_W_per_m_K2_s": {"300 K": 11, "600 K": 35, "900 K": 56}, "doping_at_that_power_factor_per_cm3": {"300 K": 6e+20, "600 K": 9e+20, "900 K": 1e+21}, "seebeck_coefficient_at_that_power_factor_microvolt_per_K": {"300 K": -49, "600 K": -75, "900 K": -92}, "with_a_coefficient_of_at_least_100_microvolt_per_K": {"highest_power_factor_over_relaxation_time_1e10_W_per_m_K2_s": {"900 K": 54}, "doping_at_that_power_factor_per_cm3": {"900 K": 7e+20}, "seebeck_coefficient_at_that_power_factor_microvolt_per_K": {"900 K": -100}}, "overlap_of_these_bands_eV": 0.15}, "structure": {"cell": {"a": 8.396, "b": 4.266, "c": 11.088}, "sites": [["Bi", "4c", 0.1492, 0.25, 0.2235], ["Sb", "4c", 0.1145, 0.25, 0.4924], ["Te", "4c", 0.085, 0.25, 0.8487]], "relaxed_in": "r²SCAN+rVV10", "starting_structure": "a calculated one from the Alexandria database"}, "ground_state": {"method": "r²SCAN+rVV10", "program": "dft", "energy_above_hull_meV_per_atom": 64, "magnetic_order": "none"}, "notes_on_the_results": {"notes": ["The undoped crystal's own electrons and holes change the coefficient by 10 μV/K or more up to 10²⁰ per cm³ at 300 K, up to 10²⁰ at 600 K and up to 10²⁰ at 900 K, and the second set's often at heavier doping and lower temperature too. Those values hang on the overlap, and on giving electrons and holes the same relaxation time. r²SCAN can close a real gap. HSE06 gives these bands no gap.", "The bands have an overlap of 0.15 eV, against a gap or overlap of under 0.05 eV without spin–orbit coupling. A narrow gap or an overlap can change much with the method, and these results with it.", "Within 0.3 eV of their bottom, the conduction bands have minima at a point near k = (0, 0.44, 0) (2 valleys), at a point near k = (0, 0, 0.25) (2 valleys, 0.07 eV higher) and at a point near k = (0.12, 0, 0) (2 valleys, 0.11 eV higher). Here k is in the reciprocal axes of the conventional cell. Valleys with a barrier of under 15 meV between them count as one.", "If the real crystal has a gap, even HSE06 may leave it too narrow or closed, since the structure was relaxed without one, which can move the bonds that set it.", "The undoped values hang on the overlap, and the coefficient above all on the assumption that electrons and holes have the same relaxation time.", "The highest power factor is sought among the dopings of 10¹⁷ to 10²¹ per cm³ that give the coefficient the carriers' own sign, and leave the Fermi level within 0.5 eV of the overlap. At 900 K it is still rising at one of those limits. At 300, 600 and 900 K its coefficient is under 100 μV/K in size, so the carriers' own conduction of heat would leave a poor thermoelectric.", "The remaining notes are on the crystal's structure and ground state.", "The ground state's bands, in r²SCAN+rVV10, touch or overlap only slightly, and that functional can close a real gap.", "Spin–orbit coupling takes the ground state's density of states at the Fermi level from 0.02 to 0.05 per eV per atom."]}, "run_times": {"this_property": ["r²SCAN single point (12 atoms, 30 k-points): 11 s on 4 vCPUs (Intel Xeon 6975P-C).", "r²SCAN single point (12 atoms, 240 k-points): 10 s on 16 vCPUs (AMD EPYC).", "r²SCAN single point with band energies, 3 runs (12 atoms, 120 k-points): from 8 s (bands at 28 k-points) to 31 s (bands at 357 k-points) on 16 vCPUs (AMD EPYC), summing to 55 s.", "r²SCAN single point with band energies (12 atoms, 120 k-points, bands at 17 k-points): 21 s on 4 vCPUs (AMD EPYC).", "r²SCAN+SOC single point with band energies, 6 runs (12 atoms, 144 k-points): from 46 s (bands at 30 k-points) to 1.9 min (bands at 140 k-points) on 16 vCPUs (AMD EPYC), summing to 9.5 min.", "BoltzTraP2, band interpolation and Boltzmann transport (12 atoms, 11 bands, 648 irreducible k-points): 14 s on 4 vCPUs (AMD EPYC).", "BoltzTraP2, band interpolation and search for valleys (12 atoms, 11 bands, 648 irreducible k-points): 12 s on 4 vCPUs (AMD EPYC).", "Together these used 2.9 vCPU-hours."]}}